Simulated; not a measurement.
{"formula": "Ba3Sn2P4", "space_group": "C2/c", "property": "electric field gradients and quadrupole couplings", "method": {"name": "r²SCAN+rVV10", "program": "dft", "known_error": "In our tests on 74 crystals, 83 quadrupole couplings of various elements lay typically 10% from the measured ones, and within 25% four times in five, though small ones can be far off."}, "notes": ["The gradients are for atoms at rest. Vzz is the tensor's principal value of largest size. A coupling is the size of eQVzz/h, for the isotope's tabulated quadrupole moment Q (Stone, IAEA, INDC(NDS)-0833, 2021). A site's number counts its element's sites in the structure's order.", "Spin–orbit coupling is left out, which can move the gradients at and beside Sn. In our tests it moved some heavy elements' by next to nothing, and Bi's in Bi₂Se₃ by over half."], "caution": "Some of these results are doubtful; see the notes after them.", "structure": {"cell": {"a": 15.941, "b": 8.82, "c": 8.134, "beta": 91.07}, "sites": [["Ba", "4e", 0, 0.0179, 0.25], ["Ba", "8f", 0.1284, 0.4047, 0.8824], ["Sn", "8f", 0.1827, 0.1434, 0.5131], ["P", "8f", 0.0473, 0.2745, 0.5129], ["P", "8f", 0.2186, 0.0754, 0.8223]], "relaxed_in": "r²SCAN+rVV10", "starting_structure": "a calculated one from the Alexandria database"}, "values": {"sites": {"Ba1": {"Vzz_1e21_V_per_m2": 11.6, "asymmetry": 0.89, "Vzz_axis": "at 88° to its shortest bond (to P)", "isotope": "137Ba", "quadrupole_coupling_size_MHz": 66.3, "highest_NQR_line_MHz": 37.3}, "Ba2": {"Vzz_1e21_V_per_m2": 6.91, "asymmetry": 0.55, "Vzz_axis": "at 71° to its shortest bond (to P)", "isotope": "137Ba", "quadrupole_coupling_size_MHz": 39.4, "highest_NQR_line_MHz": 20.7}, "Sn": {"Vzz_1e21_V_per_m2": 12.6, "asymmetry": 0.94}, "P1": {"Vzz_1e21_V_per_m2": 8.76, "asymmetry": 0.04}, "P2": {"Vzz_1e21_V_per_m2": 9.22, "asymmetry": 0.88}}}, "ground_state": {"method": "r²SCAN+rVV10", "program": "dft", "energy_above_hull_meV_per_atom": 98, "magnetic_order": "none"}, "notes_on_the_results": {"notes": ["Where the asymmetry is near 1, Vzz's sign and axis say little.", "The remaining notes are on the crystal's structure and ground state.", "The crystal lies 98 meV per atom above another structure of this formula, a measured one (COD 2101314) in space group P2_1/c.", "In r²SCAN+rVV10, a gap as narrow as this crystal's is often half the real one, or less."]}, "run_times": {"this_property": ["r²SCAN+rVV10 single point with electric field gradients (18 atoms, 80 k-points): 15 s on 16 vCPUs (AMD EPYC)."]}}